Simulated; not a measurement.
{"film": "amorphous In–Ga–Zn oxide (In:Ga:Zn = 5:1:3)", "defect": "one added H", "method": "Plane-wave PAW DFT in VASP 6.6.1, with the potentials In_d, Ga_d_GW, Zn, O and H, at 450 eV, in a periodic amorphous cell of about 72 metal atoms, made self-consistent at the one k-point (¼, ¼, ¼). Each run begins with a rough one in PBEsol, which in a charged cell gives a BRMIX warning, as it starts from neutral atoms. Every run is a single point at a structure that r²SCAN relaxed in our DFT code, in a cell that a learned potential had quenched. A defect's structure is a minimum from a search about one site. It needn't be the lowest there, nor its charge the stable one. The cell has one defect for about 100 O, and a uniform background cancels any charge. Its O are matched to the perfect film's by the least movement, which also names any vacant site, and a distance from the defect is from the nearest of that site and its H. r²SCAN and LAK are meta-GGAs, and HSE06 is a screened hybrid. A shift is a core electron's binding energy, as XPS sees it, less its element's mean in the perfect cell. An initial-state shift has no hole, and is that of the depth of r²SCAN's 1s level, for the metals too. A shift with the hole comes from the cost in total energy of taking an electron from one atom's O 1s, In 3d, Ga 2p or Zn 2p shell and out of the cell, while the valence electrons relax, without spin, and the atoms and the other core electrons are held. That cost less the 1s level's depth is set against its mean over eight O, or two atoms of that metal, drawn at random from the perfect cell, and the difference is added to the initial-state shift. A defect's cell is aligned with the perfect one on the levels of the half of the atoms that lie furthest from the defect. The atoms described are any hydroxyl's O, the nearest metal to any H on metal and, where electrons are trapped, the nearby metal or pair of metals whose spheres gain most s electrons in r²SCAN. Beside an H, those must also match the metals that hold the electrons in our DFT code. If that leaves no O or no metal, the most changed one is added, which is that within 4 Å whose 1s level the defect moves most, up or down. In, Ga and Zn count as bonded to O within 2.65, 2.35 and 2.5 Å, and to H within 2.45, 2.2 and 2.25, and H to O within 1.3.", "film's_making": "The film is modelled by 6 cubic, periodic and stoichiometric cells of 168 atoms, with no surface and no hydrogen of their own. A learned potential cooled each from a melt, at 10 K/ps from 1,900 to 700 K, at no pressure. 2 more of this film's cells were dropped for beginning to crystallise. r²SCAN relaxed the cells to zero pressure, though a cube keeps a shear stress of about 1 GPa, and aged them: it put a vacancy (neutral, and +2) or a proton at each O, or a hydride beside each metal atom, relaxed, undid that and relaxed again, and kept any form that was over 0.04 eV lower with no O–O or metal–metal bond. A wider search can still find lower ones. A sputtered or ALD film isn't made so, and its structure may differ.", "known_errors": "An initial-state shift can have the wrong sign beside a defect: in our first 450 or so defects, r²SCAN's hole added 0.4 to 1.0 eV at a hydroxyl, and took 0.3 to 1.0 eV from a metal with trapped electrons, 0.2 ± 0.1 from a hydride's metal and 0.1 ± 0.2 from an O beside a vacancy. Beside a charged defect that was alone, with no free carriers, the shifts would be roughly 0.2 eV higher for each positive charge and lower for each negative one, which can be 100% of them, and that isn't added. The few drawn atoms leave the zero of the shifts with a hole unsure by about 0.04 eV, or 8% of a shift of 0.5 eV. In five defects' cells, a cutoff of 600 eV or four k-points moved r²SCAN's shifts by at most 0.01 eV, or 2% of their mean size. Between gases, such shifts were within about 5% of those of PySCF with all electrons, though each metal had only two or three gases. No larger cell was tried, and no second code has repeated a film.", "lab_check": "Against hydroxyls' measured O 1s shifts in eight crystalline hydroxides and oxyhydroxides, r²SCAN's were 14% (0.16 eV) off on average, mostly too small, which passes our bar of 25%. LAK's and HSE06's were 12% off. In amorphous InGaZnO₄, ZnGa₂O₄ and ZnAl₂O₄, seven separations of O 1s from a metal's line, less the same in that metal's own oxide, were 92% (0.23 eV) off in r²SCAN, which misses that bar, though the sources themselves scatter by 0.1 to 0.3 eV. The shifts of metal–metal bonds in GaSe and InSe had the right sign and were 33% too small, but are too few for a test. No shift at a vacancy or a hydride was checked.", "series": "XPS shifts: added H atoms in amorphous In–Ga–Zn oxide (In:Ga:Zn = 5:1:3)", "cell": {"name": "cell 6, site 122", "atoms_with_no_defect": "In40 Ga8 Zn24 O96", "side_Å": 12.89, "film's_density_g/cm³": 6.31}, "charge": "−1", "hydrogen_is": "a hydroxyl", "atoms_within_4_Å_of_the_defect_or_described_below,_by_their_numbers_in_this_cell,_xyz_in_Å": "H 168: 0.00 0.00 0.00; O 152: -0.46 -0.13 -0.86; O 127: 0.25 -0.88 1.45; In 31: -0.09 -2.33 -0.12; O 88: -0.72 2.10 0.92; Zn 60: 0.41 1.12 2.17; In 16: -2.17 1.23 -0.29; In 3: 0.74 0.89 -2.48; Zn 52: -1.44 -0.73 2.48; O 122: -2.79 -0.01 1.33; O 161: 2.09 -2.36 0.04; O 112: 2.86 0.44 -1.53; In 32: 2.30 -1.40 1.86; O 116: -2.22 -2.70 -0.44; O 137: -2.04 1.72 -2.35; Zn 51: -0.36 -1.58 -3.21; O 151: 0.23 -3.08 -2.06; O 97: 1.96 0.34 3.15; O 135: 0.59 2.95 -2.22; O 85: 2.68 2.32 1.26; Zn 54: 3.40 -1.42 -1.10; O 132: -0.91 0.75 3.70", "about_this_form": ["Its H is bonded as at charge +1, and metals nearby trap the two further electrons. Except in Ga-rich films with no In, such forms nearly always lie over their site's form at +1 in HSE06, even with the Fermi level at the conduction edge.", "The film doesn't go back once this defect is undone, so its changes include a lasting rearrangement."], "atoms": [{"line": "O 1s of atom 152", "is": "a hydroxyl's O", "neighbours_(and_how_many_O_each_metal_has)": "In at 2.25 Å (3 O), In at 2.27 Å (6 O), In at 2.34 Å (6 O); H at 0.986 Å", "from_the_defect_Å": 0.99, "in_the_perfect_film": "Zn at 1.99 Å (4 O), In at 2.21 Å (5 O), In at 2.26 Å (6 O), In at 2.35 Å (6 O)", "moved_from_there_Å": 0.48, "initial-state_shift_in_r²SCAN_eV": 0.69, "of_which_the_change_from_the_perfect_film_eV": 0.39, "shift_with_the_hole_eV": {"r²SCAN": 1.08, "LAK": 1.21, "HSE06": 1.08}}, {"line": "In 3d of atom 3", "is": "a metal with a share of the trapped electrons", "neighbours": "O at 2.08, 2.25 and 2.37 Å; nearest metal Zn at 2.81 Å", "from_the_defect_Å": 2.73, "in_the_perfect_film": "O at 2.08, 2.14, 2.21, 2.21 and 2.22 Å; nearest metal In at 3.26 Å", "moved_from_there_Å": 1.58, "s_electrons_gained_in_r²SCAN": 0.22, "initial-state_shift_in_r²SCAN_eV": 0.56, "of_which_the_change_from_the_perfect_film_eV": 0.27, "shift_with_the_hole_eV": {"r²SCAN": -0.06, "LAK": -0.04, "HSE06": -0.08}}], "other_atoms_within_4_Å": {"columns": "the atom (and its neighbours), its distance from the defect in Å, its initial-state shift in r²SCAN, and the change in that from the perfect film, in eV", "rows": ["O 127 (In2Zn2) 1.72 -0.02 0.00", "In 31 (6 O) 2.33 0.17 0.21", "O 88 (In2Zn, was In3Zn) 2.40 -0.27 -0.64", "Zn 60 (5 O) 2.48 0.10 0.12", "In 16 (6 O) 2.52 0.04 -0.20", "Zn 52 (4 O) 2.95 -0.09 0.01", "O 122 (In2Zn2) 3.09 0.14 -0.10", "O 161 (In2Zn2) 3.16 0.22 0.14", "O 112 (In3Zn) 3.27 0.75 0.11", "In 32 (5 O) 3.27 0.00 0.04", "O 116 (In3Zn) 3.52 0.16 0.07", "O 137 (In3, was In3Ga) 3.56 -0.21 -0.13", "Zn 51 (3 O, was 4 O) 3.60 0.72 0.77", "O 151 (In2Zn2) 3.71 -0.15 0.30", "O 97 (In3Zn) 3.73 -0.05 -0.07", "O 135 (In3) 3.74 -0.20 -0.04", "O 85 (In2Zn) 3.76 -0.22 -0.06", "Zn 54 (4 O) 3.85 0.22 0.18", "O 132 (InZn3) 3.88 -0.30 -0.15"]}, "initial-state_shifts_in_r²SCAN_of_the_cell's_95_O_other_than_a_hydroxyl's": {"mean_change_from_the_perfect_film_of_the_12_within_4_Å_eV": -0.05, "greatest_eV": {"here": 0.75, "at_the_same_sites_in_the_perfect_film": 0.65}, "number_over_+0.8_eV": {"here": 0, "at_the_same_sites_in_the_perfect_film": 0}}, "rough_addition_to_the_shifts_beside_the_defect_if_it_were_alone,_with_no_background_or_free_carriers,_as_a_point_charge_in_the_film's_calculated_static_permittivity_eV": -0.18, "mean_seconds_for_one_hole_on_16_vCPUs,_with_the_last_two_starting_from_r²SCAN's_orbitals": {"the start in PBEsol": 339, "r²SCAN": 536, "LAK": 638, "HSE06": 2724}, "run_times": ["r²SCAN ground state, with core levels and field gradients, in VASP, 2 runs (168 to 169 atoms): 428 to 766 s each on 16 vCPUs (AMD EPYC).", "single points with a core hole in r²SCAN, then LAK, then HSE06, in VASP, 2 runs (169 atoms): 3,925 to 4,554 s each on 16 vCPUs (Intel Xeon).", "LAK ground state, with core levels and field gradients, in VASP (169 atoms): 712 s on 16 vCPUs (Intel Xeon).", "HSE06 ground state, with core levels and field gradients, in VASP (169 atoms): 2,642 s on 16 vCPUs (AMD EPYC)."]}